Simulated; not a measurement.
{"film": "amorphous InGaZnO₄ of low density (5.53 g/cm³)", "defect": "one H in an oxygen vacancy", "method": "Plane-wave PAW DFT in VASP 6.6.1, with the potentials In_d, Ga_d_GW, Zn, O and H, at 450 eV, in a periodic amorphous cell of about 72 metal atoms, made self-consistent at the one k-point (¼, ¼, ¼). Each run begins with a rough one in PBEsol, which in a charged cell gives a BRMIX warning, as it starts from neutral atoms. Every run is a single point at a structure that r²SCAN relaxed in our DFT code, in a cell that a learned potential had quenched. A defect's structure is a minimum from a search about one site. It needn't be the lowest there, nor its charge the stable one. The cell has one defect for about 100 O, and a uniform background cancels any charge. Its O are matched to the perfect film's by the least movement, which also names any vacant site, and a distance from the defect is from the nearest of that site and its H. r²SCAN and LAK are meta-GGAs, and HSE06 is a screened hybrid. A quadrupole coupling, as NMR sees it, is C_Q = eQV_zz/h, where V_zz is the largest principal value in size of the electric field gradient at the nucleus, with the atoms at rest and no spin. η is that tensor's asymmetry, from 0 to 1, and near 1 the sign of C_Q means little. Q is 2.85783 for ²H, −25.58 for ¹⁷O, 772 for ¹¹⁵In, 107 for ⁷¹Ga and 122 for ⁶⁷Zn, in mb (Pyykkö, Mol. Phys. 116, 1328, 2018), the last good to 8%. The cores are frozen, so their polarisation is left out. The atoms described are any H, any hydroxyl's O, the nearest metal to any H on metal and, where electrons are trapped, the nearby metal or pair of metals whose spheres gain most s electrons in r²SCAN. Beside an H, those must also match the metals that hold the electrons in our DFT code. If that leaves no O or no metal, the most changed one is added, which is that within 4 Å whose 1s level the defect moves most, up or down. In, Ga and Zn count as bonded to O within 2.65, 2.35 and 2.5 Å, and to H within 2.45, 2.2 and 2.25, and H to O within 1.3.", "film's_making": "The film is modelled by 8 cubic, periodic and stoichiometric cells of 168 atoms, with no surface and no hydrogen of their own. A learned potential cooled each from a melt, at 10 K/ps from 1,900 to 700 K, in a swollen box that it then released, which left it less dense, with wider voids. r²SCAN relaxed the cells to zero pressure, though a cube keeps a shear stress of about 1 GPa, and aged them: it put a vacancy (neutral, and +2) or a proton at each O, or a hydride beside each metal atom, relaxed, undid that and relaxed again, and kept any form that was over 0.04 eV lower with no O–O or metal–metal bond. A wider search can still find lower ones. A sputtered or ALD film isn't made so, and its structure may differ.", "known_errors": "Against PySCF's r²SCAN with all electrons in 11 small molecules, the gradients at In, Ga and Zn were on average 10 to 12% too small with the usual potentials, and 2 to 4% with semicore ones, which free the next s and p shells. With either they were about 4% too small at O, and 3% too large at H. In four cells of amorphous InGaZnO₄, semicore potentials raised In's by 10%, Ga's by 9% and Zn's by 4%. No value here is corrected for that. In five defects' cells with the usual potentials, a cutoff of 600 eV or four k-points moved an element's in r²SCAN by under 1% on average. No larger cell was tried, and no second code has repeated a film.", "lab_check": "Against seven measured couplings of Zn, Ga and O in crystalline oxides and hydroxides, r²SCAN's median miss was 20%, which misses our bar of 15%, LAK's 20% and HSE06's 18%. r²SCAN's were 20 to 26% too small at three Ga, 43% at the one Zn, and up to 17% too large at three O. With semicore potentials, which we tried afterwards, its median miss was 18%. We found none at In or H, or in a film.", "series": "Quadrupole couplings: single H atoms in oxygen vacancies in amorphous InGaZnO₄ of low density (5.53 g/cm³)", "cell": {"name": "cell 6, site 156", "atoms_with_no_defect": "In24 Ga24 Zn24 O96", "side_Å": 13.27, "film's_density_g/cm³": 5.53}, "charge": "−1", "hydrogen_is": "H on metal", "metals_about_the_vacant_site_in_the_perfect_film": "In3Zn", "atoms_within_4_Å_of_the_defect_or_described_below,_by_their_numbers_in_this_cell,_xyz_in_Å": "the vacant site: 0.36 -0.18 -1.03; H 167: 0.00 0.00 0.00; In 23: 1.18 0.88 -2.12; In 19: 0.74 1.17 1.37; In 22: -0.26 -1.81 0.73; Zn 61: 1.50 -1.65 -1.81; In 5: -2.02 0.76 -0.27; O 131: -0.80 1.65 -1.64; O 117: 0.52 -0.69 2.31; O 107: -2.23 -1.21 0.32; O 133: -0.16 -2.72 -1.25; O 101: 2.01 1.76 -0.24; O 142: -1.17 2.17 1.06; O 94: 1.93 -2.37 0.10; Ga 47: -1.63 -2.89 -2.34; Zn 58: -1.16 2.18 -3.39; O 113: 3.50 0.86 -2.68; O 85: 0.76 2.16 -3.95; Zn 56: 3.91 1.07 -0.74; O 162: -2.62 -1.47 -2.99; O 73: 2.24 -2.38 -3.55; Ga 26: -0.96 3.83 0.31; O 158: 1.27 2.24 3.01", "about_this_form": ["A wider search in r²SCAN has since found a lower form at this site and charge.", "In r²SCAN this form's highest filled level lies over the conduction edge or within 0.3 eV of it, so in a larger cell the band may take its electrons.", "Its H is bonded as at charge +1, and metals nearby trap the two further electrons. Except in Ga-rich films with no In, such forms nearly always lie over their site's form at +1 in HSE06, even with the Fermi level at the conduction edge."], "nuclei": [{"nucleus": "²H of atom 167", "is": "an H on metal", "neighbours_(and_how_many_O_each_metal_has)": "In at 1.94 Å (4 O), In at 1.97 Å (5 O), In at 2.18 Å (4 O); nearest O at 2.46 and 2.47 Å", "C_Q_MHz": {"r²SCAN": 0.023, "LAK": 0.024, "HSE06": 0.024}, "η": {"r²SCAN": 0.92, "LAK": 0.92, "HSE06": 0.9}}, {"nucleus": "¹⁷O of atom 113", "is": "the most changed O within 4 Å", "neighbours_(and_how_many_O_each_metal_has)": "Zn at 1.98 Å (4 O), Zn at 1.99 Å (4 O), In at 2.08 Å (5 O), In at 2.38 Å (4 O)", "from_the_defect_Å": 3.69, "in_the_perfect_film": "Zn at 2.02 Å (5 O), Zn at 2.06 Å (4 O), In at 2.17 Å (5 O), In at 2.22 Å (6 O)", "moved_from_there_Å": 0.38, "in_the_perfect_film_in_r²SCAN": {"C_Q_MHz": 1.47, "η": 0.18}, "C_Q_MHz": {"r²SCAN": 2.83, "LAK": 2.57, "HSE06": 3.0}, "η": {"r²SCAN": 0.24, "LAK": 0.25, "HSE06": 0.24}}, {"nucleus": "¹¹⁵In of atom 19", "is": "the nearest metal to an H on metal", "neighbours": "O at 2.03, 2.10, 2.13 and 2.18 Å; H at 1.94 Å; nearest metal In at 3.21 Å", "from_the_defect_Å": 1.94, "in_the_perfect_film": "O at 2.03, 2.03, 2.08 and 2.10 Å; nearest metal Ga at 3.28 Å", "moved_from_there_Å": 0.11, "in_the_perfect_film_in_r²SCAN": {"C_Q_MHz": -127, "η": 0.91}, "C_Q_MHz": {"r²SCAN": 214, "LAK": 212, "HSE06": 226}, "η": {"r²SCAN": 0.67, "LAK": 0.69, "HSE06": 0.66}}, {"nucleus": "¹¹⁵In of atom 23", "is": "a metal with a share of the trapped electrons", "neighbours": "O at 2.18, 2.23, 2.28 and 2.38 Å; nearest metal Zn at 2.57 Å", "from_the_defect_Å": 1.72, "in_the_perfect_film": "O at 2.15, 2.15, 2.15, 2.19, 2.22 and 2.45 Å; nearest metal Zn at 2.92 Å", "moved_from_there_Å": 0.67, "s_electrons_gained_in_r²SCAN": 0.18, "in_the_perfect_film_in_r²SCAN": {"C_Q_MHz": 214, "η": 0.45}, "C_Q_MHz": {"r²SCAN": -262, "LAK": -273, "HSE06": -282}, "η": {"r²SCAN": 0.29, "LAK": 0.28, "HSE06": 0.27}}, {"nucleus": "⁶⁷Zn of atom 61", "is": "a metal with a share of the trapped electrons", "neighbours": "O at 2.03, 2.05 and 2.09 Å; nearest metal In at 2.57 Å", "from_the_defect_Å": 2.01, "in_the_perfect_film": "O at 1.94, 1.98, 2.05 and 2.07 Å; nearest metal Zn at 2.83 Å", "moved_from_there_Å": 0.1, "s_electrons_gained_in_r²SCAN": 0.08, "in_the_perfect_film_in_r²SCAN": {"C_Q_MHz": -21.9, "η": 0.64}, "C_Q_MHz": {"r²SCAN": 17.5, "LAK": 18.2, "HSE06": 18.3}, "η": {"r²SCAN": 0.55, "LAK": 0.56, "HSE06": 0.58}}], "other_atoms_within_4_Å": {"columns": "the atom (and its neighbours), its distance from the defect in Å, C_Q in MHz in the perfect film in r²SCAN, the same here in r²SCAN, LAK and HSE06, and η here in r²SCAN", "rows": ["In 22 (5 O and 1 H, was 6 O) 1.97 206 -166 -163 -176 0.67", "In 5 (4 O and 1 H, was 5 O) 2.18 -310 -264 -259 -278 0.80", "O 131 (In2Zn) 2.25 2.01 -3.02 -2.80 -3.29 0.94", "O 117 (In2Zn) 2.47 5.38 4.02 3.49 4.29 0.88", "O 107 (In2Zn) 2.56 4.80 4.15 3.65 4.44 0.53", "O 133 (InGaZn2) 2.61 -3.68 -3.06 -2.97 -3.19 0.39", "O 101 (In3Zn) 2.66 -2.94 2.46 2.27 2.63 0.91", "O 142 (In2Ga) 2.69 4.78 4.97 4.72 5.06 0.45", "O 94 (InGaZn2) 2.92 -3.70 -3.35 -3.16 -3.53 0.25", "Ga 47 (4 O) 3.61 -13.5 13.4 13.6 13.9 0.81", "Zn 58 (4 O) 3.67 31.0 23.5 23.9 24.1 0.73", "O 85 (In3Zn) 3.76 2.01 -2.28 -2.13 -2.47 0.84", "Zn 56 (4 O) 3.77 -23.7 -21.0 -21.2 -21.8 0.92", "O 162 (InGa2) 3.80 5.63 5.91 5.46 6.18 0.31", "O 73 (InGaZn2) 3.83 2.70 2.25 2.08 2.38 0.30", "Ga 26 (4 O) 3.96 21.3 18.3 18.4 19.2 0.95", "O 158 (In2Zn) 3.96 4.91 5.05 4.56 5.30 0.33"]}, "run_times": ["r²SCAN ground state, with core levels and field gradients, in VASP, 2 runs (168 atoms): 847 to 1,148 s each on 16 vCPUs (AMD EPYC, Intel Xeon).", "LAK ground state, with core levels and field gradients, in VASP (168 atoms): 706 s on 16 vCPUs (Intel Xeon).", "HSE06 ground state, with core levels and field gradients, in VASP (168 atoms): 3,010 s on 16 vCPUs (Intel Xeon)."]}